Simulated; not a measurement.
{"formula": "LaBi3Te6", "space_group": "P2_1/m", "property": "point defect", "of": {"defect": "Bi on La's site"}, "method": {"name": "r²SCAN+rVV10 supercell at one k-point, searched from several starting structures in PBEsol, corrected for its size, and set against HSE06's band edges", "program": "VASP 6.6.1, with our DFT code for the band edges and the permittivity, and pydefect 0.10.1 for the correction"}, "notes": ["Charges from +2 to 0 were calculated, in a supercell of 60 atoms whose images lie 13.1 Å apart. There, at one mean-value k-point, away from Γ, VASP relaxed eleven defect structures with PBEsol, and then, with r²SCAN+rVV10, the best at each charge that the defect held. A relaxation stops, often at its first step in the second functional, once it is predicted to gain under 4 meV more in the first or 8 meV in the second, and that gain is counted. One that runs out of steps may have up to 50 meV left. The size correction (after Kumagai and Oba) uses a static permittivity of 25 to 43 by axis.", "Only the nearest neighbours are listed, so longer bonds may be left out.", "The remaining notes are on the crystal's structure and ground state.", "The ground state's band edges weren't searched for again with spin–orbit coupling, so its gap with that may be too wide. The ground state's two gaps alone don't show whether spin–orbit coupling has inverted the bands.", "Without spin–orbit coupling, the gap in r²SCAN+rVV10 of a compound of Pb, Bi or Po can be far wider than the real one, as it is in PbTe and Bi₂Te₃.", "With spin–orbit coupling a gap in r²SCAN+rVV10 is usually too narrow, unless the bands are inverted, so it needn't be nearer the real one than the gap without."], "caution": "Some of these results are doubtful; see the notes after them.", "values": {"host_band_gap_eV": 1.13, "stable_charges": [0], "further_charges_may_be_stable": true, "transition_levels": [], "formation_energy_with_fermi_level_at_valence_band_top_eV": {"+2": 0.7, "0": 0.24}, "formation_energy_with_fermi_level_in_mid_gap_eV": 0.24, "growth_for_these_energies": {"favours_the_defect": "most", "chemical_potentials_from_elements_at_0_K_eV": {"Bi": -0.04, "La": -4.09}, "in_equilibrium_with": ["the phases into which the crystal would decompose, in its place", "solid Bi₄Te₃ from the Materials Project", "solid Bi₂Te₃ from the Materials Project", "solid La₆Te₁₁ from our own calculations"]}}, "structure": {"cell": {"a": 13.141, "b": 4.403, "c": 13.132, "beta": 110.34}, "sites": [["La", "2e", 0.1959, 0.25, 0.0437], ["Bi", "2e", 0.3423, 0.25, 0.4501], ["Bi", "2e", 0.6028, 0.25, 0.1483], ["Bi", "2e", 0.9598, 0.25, 0.6953], ["Te", "2e", 0.1217, 0.25, 0.4759], ["Te", "2e", 0.2342, 0.25, 0.8005], ["Te", "2e", 0.5626, 0.25, 0.3862], ["Te", "2e", 0.6011, 0.25, 0.9201], ["Te", "2e", 0.7577, 0.25, 0.7478], ["Te", "2e", 0.9721, 0.25, 0.1081]], "relaxed_in": "r²SCAN+rVV10", "starting_structure": "a calculated one from the Alexandria database"}, "ground_state": {"method": "r²SCAN+rVV10", "program": "our DFT code", "energy_above_hull_meV_per_atom": 27, "magnetic_order": "none"}, "notes_on_the_results": {"notes": ["Aligned by the mean electrostatic potential, HSE06's valence-band top lies 0.15 eV below r²SCAN+rVV10's, and its conduction-band bottom 0.08 eV above r²SCAN+rVV10's, whose gap is 0.90 eV with the supercell's settings. These values leave out spin–orbit coupling, which narrows the ground state's gap by 0.79 eV. Unless it is said below, a deep level stays put while those edges move, so its depth changes by that edge's shift.", "The defect is neutral at every Fermi level, with no level in the gap. No positive state was found to be stable in the gap (though the crossing (+2/0) lies only 0.23 eV inside the valence band).", "At a charge of 0, it has 7 Te at 3.00 to 3.64 Å, where La had 8 Te at 3.26 to 3.40 Å (of which 1 Te is now 3.69 Å away), and lies 0.4 Å off the site.", "At a charge of +2 it or the atoms near it can rearrange, but the best such structure that was found misses being stable by 0.46 eV where it comes nearest: it has 5 Te at 3.00 to 3.27 Å, where La had 8 Te at 3.26 to 3.40 Å (of which 3 Te are now 3.79 Å away), and lies 0.5 Å off the site.", "These energies put the crystal 27 meV per atom above its competing phases of other formulas, which is within the functional's error, so it is taken as level with them, which narrows the chemical potentials' range or fixes them.", "No run was made at a negative charge, since the search stops where PBEsol shows no level of the defect's own for more electrons, so such a state isn't ruled out."], "on_the_method": {"known_error": "This sort of defect wasn't checked systematically, but donors' levels deeper than 0.1 eV were 0.4 eV from measured ones on average, and anion vacancies' 0.6 eV; formation energies were 0.5 eV off for Schottky and Frenkel pairs, nearly all in halides, and a like calculation of neutral oxygen vacancies was 0.8 eV off."}}, "run_times": {"this_property": ["Our DFT code, r²SCAN single point (20 atoms, 18 k-points): 17 s on 4 vCPUs (AMD EPYC).", "Our DFT code, r²SCAN single point (20 atoms, 56 k-points): 16 s on 16 vCPUs (AMD EPYC).", "Our DFT code, r²SCAN single point with band energies, 4 runs (20 atoms): from 13 s (36 k-points, bands at 4 k-points) to 28 s (18 k-points, bands at 45 k-points) on 16 vCPUs (AMD EPYC), summing to 90 s.", "Our DFT code, HSE06 single point with band energies (20 atoms, 18 k-points, bands at 3 k-points): 6.2 min on 32 vCPUs (AMD EPYC).", "Our DFT code, r²SCAN DFPT Γ-point phonons, permittivity and Born charges with their ground state (20 atoms, 36 k-points, 256-point k-mesh for the field's response in a reduced basis): 54 min on 16 vCPUs (AMD EPYC).", "Our DFT code, r²SCAN DFPT permittivity and Born charges with their ground state (20 atoms, 140 k-points, further k-points of its own for the field's response): 6.6 min on 16 vCPUs (AMD EPYC).", "pydefect, finite-size charge corrections, 7 runs: 2 s each on 4 vCPUs (Intel Xeon), summing to 14 s.", "Its runs, timed or not, include those on the perfect crystal, and any on an element, but not those behind its hull of competing phases."]}}